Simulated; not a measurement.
{"film": "hydrogenated amorphous silicon nitride (SiN:H) with 20% H", "guest": "Cd", "method": "Plane-wave PAW DFT in our DFT code, at Γ, in fixed periodic cells with one added atom of the guest. Many starts were proposed by a learned potential, and r²SCAN found every structure here, with a cutoff of 330 eV, coarse grids and a held total spin. Energies are single points at those structures, with a free spin and the program's search for lower electronic states, in r²SCAN, r²SCAN+rVV10 and PBEsol at 570 eV, and in HSE06 and DD-PBE0 at 510 eV. (The cutoffs are smooth, and the program's warnings quote their upper ends, 10% higher.) Another method may prefer another site, spin or path than r²SCAN's. DD-PBE0 is PBE0 with 1/ε∞ of exact exchange, here 0.28. A full shell with a wide gap was tested for a magnetic state only in r²SCAN. There is no spin–orbit coupling, and no thermal or zero-point term. A cell's highest filled and lowest empty Kohn–Sham levels are given where they lie at the guest, shifted for its images, which can put them outside the gap.", "cells": "The film is modelled by 5 periodic cells, with no surface, which were chosen from 12 for a low energy and a wide gap. Each was built from chosen groups, with no dangling bond, by Wooten, Winer and Weaire's bond switching on our own rough springs, at a chosen 2.5 g/cm³, so its chemistry is assumed, and a deposited film has more defects. The learned potential PET-MAD-S 1.6 then relaxed each, with or without a brief anneal, and kept whichever of 40 or more local disturbances lowered it, and r²SCAN+rVV10 relaxed it to zero stress. This record uses 4 of them. Once relaxed, the fourth has one twofold N.", "check_against_measurements": "We found no measured energy of solution or charge level to check these against. Ten ions' bonds in silica, two silicate glasses and As₂Se₃ were a mean of 3.7% from those in X-ray absorption, and mostly too long, which missed our mark of 3%. The measured ions have compensating charges nearby, which these lack, and six are in a glass of another composition.", "known_errors": "Cells scatter by a median 0.14 eV, and in 10 trials another seed's first search moved the stablest energy by a mean of 0.15 eV (each about 6% of a typical one), and at worst by 0.65 eV. In cells four times as large, 9 energies at charge +1 moved by a mean of 0.02 eV (about 1%), 16 at +2 by 0.10 eV (2%), and 10 at higher charges by 0.25 eV (5%), and at worst by 0.53 eV. About a tenth of charged sites have a potential that is centred away from the guest, and can be further off. VASP's r²SCAN, at the same structures, differed from 21 energies of solution by a mean of 0.04 eV (1.5%). A search twice as hard found a site over 0.1 eV lower for 16 of 81 charges, and ended that much higher for 3. Real films have rarer and deeper sites, and other defects, than a few small cells do, and their density may differ.", "film_alone": {"atoms_in_a_cell": {"Si": 44, "N": 62, "H": 26}, "density_g_per_cm3": 2.55, "r²SCAN_permittivity_at_Γ_as_a_median_of_three_cells": {"static": 6.71, "optical": 3.53}, "gap_at_Γ_eV": {"r²SCAN": 4.3, "r²SCAN+rVV10": 4.19, "PBEsol": 3.71, "HSE06": 5.17, "DD-PBE0": 6.19}, "flaws_summed_over_these_cells": {"N with 4 bonds": 1, "N with 2 bonds": 1}}, "definitions": "An energy of solution is that of moving one atom from its own crystal (hcp Cd, relaxed in each semilocal method on a dense mesh), or from the vacuum, to the lowest site found in a cell. Any electrons go to or from the middle of that method's gap. A real contact sets another Fermi level, and each eV higher adds the charge × 1 eV, so a negative energy needn't mean that the metal dissolves. A charge is the whole cell's, and needn't be the guest's oxidation state. Its images are corrected by Kumagai and Oba's scheme. Charges from 0 to +2 were tried. A learned potential relaxed over 100 starts in a cell, in its voids and its bonds, and at each charge r²SCAN relaxed the lowest few and some others. In cell 3 r²SCAN also started from low sites found there for Ga. The guest replaces no atom, so a slow reaction with the film could end lower. A charge has values only if r²SCAN leaves no loose electron, hole or spin in the film in at least half of the cells, though the film's own bonds may take up or give a pair of electrons. A level under 0 or over the gap lies in a band. Two of the film's atoms count as bonded up to 0.33 Å over their covalent radii's sum, unless both are Si, Ge, B or P and they share two or more N, O or C neighbours. A bond is listed as broken or made only if their distance also changes by over 0.5 Å, and a metal's contacts with metals, Si or Ge aren't listed.", "stablest_charge_at_mid-gap": {"r²SCAN": "0", "r²SCAN+rVV10": "0", "PBEsol": "0", "HSE06": "0", "DD-PBE0": "0"}, "its_mean_energy_of_solution_eV": {"from_its_crystal": {"r²SCAN": 1.06, "r²SCAN+rVV10": 0.94, "PBEsol": 1.15}, "from_the_free_atom": {"r²SCAN": -0.01, "r²SCAN+rVV10": -0.39, "PBEsol": -0.05, "HSE06": 0.35, "DD-PBE0": 0.31}}, "mean_charge_levels_over_the_valence_edge_eV": {"r²SCAN": {"+2/0": 1.37}, "r²SCAN+rVV10": {"+2/0": 1.4}, "PBEsol": {"+2/0": 1.21}, "HSE06": {"+2/0": 2.0}, "DD-PBE0": {"+2/0": 2.54}}, "methods_agree_on": {"the_stablest_charge": true, "the_sign_from_its_crystal": true, "the_sign_from_the_free_atom": false}, "by_charge": {"0": {"mean_from_its_crystal_eV": {"r²SCAN": 1.06, "r²SCAN+rVV10": 0.94, "PBEsol": 1.15}, "mean_from_the_free_atom_eV": {"r²SCAN": -0.01, "r²SCAN+rVV10": -0.39, "PBEsol": -0.05, "HSE06": 0.35, "DD-PBE0": 0.31}, "r²SCAN_lowest_sites": {"cell 1": {"from_its_crystal_eV": 1.32, "film's_bonds_changed": {"broken": {"N–H": 1}}, "neighbours_Å": "H 1.69, N 2.12, N 2.47, N 2.66", "guest's_Bader_charge_e": 0.94, "cell's_moment_μB": 0, "atoms_within_3.6_Å_of_the_guest_xyz": "H -0.72 -1.39 -0.62; N 0.91 1.68 0.92; N 2.28 -0.07 -0.94; H 2.33 0.74 -0.30; H -1.63 -1.81 0.78; N -1.55 1.49 -1.57; H -1.74 2.07 -0.75; H 1.39 -2.50 -0.14; H -2.55 -1.47 -0.81; Si 1.19 1.38 2.60; Si 0.40 3.26 0.49; H 0.60 -2.31 -2.30; Si 2.18 0.44 -2.60; N -1.98 -2.34 1.58; N 0.74 -2.59 2.15; N 1.62 -0.22 3.05; N -3.34 -0.83 -0.84; Si -0.40 2.47 -2.51; N 1.29 1.90 -2.71; H 2.44 -0.54 2.53; Si -2.97 0.49 -1.92"}, "cell 2": {"from_its_crystal_eV": 1.35, "film's_bonds_changed": "none", "neighbours_Å": "none (the nearest is H at 2.50)", "guest's_Bader_charge_e": 0.12, "cell's_moment_μB": 0, "atoms_within_3.6_Å_of_the_guest_xyz": "H -1.45 -0.76 1.89; H -2.26 1.13 -0.49; H -0.26 2.31 1.29; H 0.89 -0.95 -2.34; N -2.57 0.35 -1.07; H 1.77 -1.05 2.16; N -0.23 -2.92 -0.91; H 2.64 -0.92 -1.28; N 2.54 -1.17 1.52; Si 3.14 0.28 0.68; H -1.22 -2.79 -1.10; N 2.58 1.99 0.61; H -0.90 2.99 -1.17; N 3.27 -0.20 -0.95; N -1.92 -1.51 2.39; H -0.40 0.25 3.50; N -0.75 3.19 1.40"}, "cell 3": {"from_its_crystal_eV": 0.82, "film's_bonds_changed": {"broken": {"Si–N": 2, "Si–H": 1, "N–H": 1}, "made": {"Si–N": 2, "Si–H": 1, "N–H": 1}}, "neighbours_Å": "N 2.08, Si 2.44, N 2.61", "guest's_Bader_charge_e": 0.63, "cell's_moment_μB": 0}, "cell 4": {"from_its_crystal_eV": 0.77, "film's_bonds_changed": "none", "neighbours_Å": "none (the nearest is H at 2.89)", "guest's_Bader_charge_e": 0.09, "cell's_moment_μB": 0, "atoms_within_3.6_Å_of_the_guest_xyz": "H 1.24 2.38 -1.06; H 1.03 2.54 1.02; H -0.11 -2.92 1.29; H -2.29 -2.30 -0.12; H 2.41 -0.54 -2.19; H -2.08 -0.63 -2.53; H -0.28 2.28 2.52; N -2.54 -2.10 0.84"}}}, "+1": {"mean_from_its_crystal_eV": {"r²SCAN": 2.11, "r²SCAN+rVV10": 1.9, "PBEsol": 2.06}, "mean_from_the_free_atom_eV": {"r²SCAN+rVV10": 0.57, "PBEsol": 0.87, "HSE06": 1.25, "DD-PBE0": 1.19}, "r²SCAN_lowest_sites": {"cell 1": {"charge_correction_in_that_eV": 0.23, "film's_bonds_changed": "none", "neighbours_Å": "H 2.30, N 2.53, N 2.53, N 2.59", "guest's_Bader_charge_e": 0.68, "cell's_moment_μB": 1.0, "guest's_Hirshfeld_moment_μB": 0.52, "highest_filled_level": {"over_the_film's_valence_edge_eV": 0.71, "share_on_the_guest": 0.42}, "lowest_empty_level": {"over_the_film's_valence_edge_eV": 1.75, "share_on_the_guest": 0.42}, "atoms_within_3.6_Å_of_the_guest_xyz": "H -1.55 -0.87 1.46; H 1.51 1.29 -1.45; N -1.29 1.85 -1.15; N -0.24 -2.22 -1.20; N 1.05 -1.99 1.29; H 0.17 -2.19 1.76; Si 1.20 -2.78 -0.26; H 0.25 2.94 0.97; H -2.33 1.23 1.88; N 1.43 1.89 -2.27; Si -1.95 2.79 0.19; Si -2.52 1.03 -2.10; Si -0.08 2.68 -2.16; N 2.58 -2.04 -1.06; N -2.83 1.66 1.12; H 2.44 1.12 2.31; N -3.41 0.03 -1.06"}, "cell 2": {"from_its_crystal_eV": 2.2, "charge_correction_in_that_eV": 0.21, "film's_bonds_changed": "none", "neighbours_Å": "H 2.29, N 2.53, N 2.62, N 2.68", "guest's_Bader_charge_e": 0.69, "cell's_moment_μB": 1.0, "guest's_Hirshfeld_moment_μB": 0.49, "highest_filled_level": {"over_the_film's_valence_edge_eV": 1.79, "share_on_the_guest": 0.43}, "lowest_empty_level": {"over_the_film's_valence_edge_eV": 2.61, "share_on_the_guest": 0.45}}, "cell 3": {"from_its_crystal_eV": 2.2, "charge_correction_in_that_eV": 0.25, "film's_bonds_changed": "none", "neighbours_Å": "H 2.07, H 2.20, N 2.29, N 2.66", "guest's_Bader_charge_e": 0.67, "cell's_moment_μB": 1.0, "guest's_Hirshfeld_moment_μB": 0.5, "highest_filled_level": {"over_the_film's_valence_edge_eV": 0.85, "share_on_the_guest": 0.37}, "lowest_empty_level": {"over_the_film's_valence_edge_eV": 1.91, "share_on_the_guest": 0.37}, "atoms_within_3.6_Å_of_the_guest_xyz": "H 1.92 -0.74 0.25; H 0.14 -0.81 -2.04; N -2.16 0.30 -0.68; H -2.11 1.30 -0.51; N -1.00 -1.45 1.99; H 1.51 2.18 -0.80; H -0.72 1.15 2.60; Si -1.65 0.03 2.75; H -0.60 3.08 0.86; Si 2.52 -2.12 0.35; H -0.81 1.39 -3.06; Si -3.42 -0.31 0.41; Si 0.43 -2.26 2.74; Si -2.71 0.22 -2.33"}, "cell 4": {"from_its_crystal_eV": 1.66, "charge_correction_in_that_eV": 0.24, "film's_bonds_changed": "none", "neighbours_Å": "N 2.25, N 2.71", "guest's_Bader_charge_e": 0.68, "cell's_moment_μB": 1.0, "guest's_Hirshfeld_moment_μB": 0.55, "highest_filled_level": {"over_the_film's_valence_edge_eV": 1.17, "share_on_the_guest": 0.5}, "lowest_empty_level": {"over_the_film's_valence_edge_eV": 2.19, "share_on_the_guest": 0.48}, "atoms_within_3.6_Å_of_the_guest_xyz": "N 1.61 -1.13 -1.08; N 0.16 -2.32 1.39; N 0.35 2.46 -1.47; H 0.00 1.86 -2.21; H -0.82 -2.60 1.32; N -2.95 0.84 -0.41; H -1.57 0.41 -2.66; N 2.93 0.08 1.13; Si 2.96 -1.17 -0.03; H -3.36 -0.02 -0.08; N -1.35 2.95 0.90; Si 0.25 -1.61 2.99; H 2.00 2.55 1.22; Si -2.82 2.00 0.90; Si 1.22 -3.34 0.31; Si -1.00 3.35 -0.80; Si 1.53 -2.26 -2.32"}}}, "+2": {"mean_from_its_crystal_eV": {"r²SCAN": 2.61, "r²SCAN+rVV10": 2.34, "PBEsol": 2.45}, "mean_from_the_free_atom_eV": {"r²SCAN": 1.54, "r²SCAN+rVV10": 1.01, "PBEsol": 1.25, "HSE06": 1.52, "DD-PBE0": 1.41}, "r²SCAN_lowest_sites": {"cell 1": {"from_its_crystal_eV": 3.15, "charge_correction_in_that_eV": 1.0, "film's_bonds_changed": "none", "neighbours_Å": "N 2.26, N 2.30, N 2.39, N 2.48", "guest's_Bader_charge_e": 1.22, "cell's_moment_μB": 0, "lowest_empty_level": {"over_the_film's_valence_edge_eV": 2.34, "share_on_the_guest": 0.34}, "atoms_within_3.6_Å_of_the_guest_xyz": "N -1.98 0.85 -0.69; N -0.04 -2.10 0.92; N 0.08 1.91 1.43; N 2.04 -1.27 -0.62; H -1.86 0.46 -1.62; Si 0.86 2.71 0.03; N 2.24 1.73 -0.31; N -0.07 2.46 -1.45; H 1.95 -1.52 -1.60; Si -0.05 -1.48 2.58; N -1.44 -0.42 2.59; Si 1.58 -2.50 0.46; N 1.32 -0.44 2.69; Si 1.08 1.28 2.78; Si -1.76 2.58 -0.96; H -1.40 -1.35 -2.86; H -1.98 -2.93 -0.48"}, "cell 2": {"from_its_crystal_eV": 2.45, "charge_correction_in_that_eV": 0.92, "film's_bonds_changed": "none", "neighbours_Å": "N 2.35, N 2.35, N 2.41", "guest's_Bader_charge_e": 1.21, "cell's_moment_μB": 0, "lowest_empty_level": {"over_the_film's_valence_edge_eV": 2.34, "share_on_the_guest": 0.44}, "atoms_within_3.6_Å_of_the_guest_xyz": "N 1.83 -1.31 -0.66; N -2.22 -0.76 0.20; N 0.67 2.31 -0.15; H 2.43 -0.54 -0.94; N 2.30 0.72 1.73; N -0.92 -1.84 2.19; N 1.53 0.95 -2.41; N -2.35 1.78 0.64; Si 1.54 2.25 1.43; N -2.38 0.58 -1.99; Si 1.18 -2.23 -2.05; Si -2.98 0.37 1.35; Si -2.81 -1.00 -1.47; H 3.08 0.74 1.06; Si -2.29 -2.22 1.11; Si 1.39 2.57 -1.87; Si -2.65 2.00 -1.08; N 0.25 -3.31 -1.08; H 0.52 2.45 2.48; N 1.96 -2.01 2.17; Si 2.74 -2.22 0.64; N 0.22 -1.38 -3.31"}, "cell 3": {"from_its_crystal_eV": 2.43, "charge_correction_in_that_eV": 0.82, "film's_bonds_changed": {"broken": {"Si–N": 1}, "made": {"Si–N": 2}}, "neighbours_Å": "N 2.28, N 2.42, N 2.46, N 2.51, N 2.61", "guest's_Bader_charge_e": 1.2, "cell's_moment_μB": 0, "lowest_empty_level": {"over_the_film's_valence_edge_eV": 2.36, "share_on_the_guest": 0.38}, "atoms_within_3.6_Å_of_the_guest_xyz": "N 1.86 -0.94 0.93; N 0.19 2.15 1.08; N 1.10 -1.50 -1.60; N -0.66 -1.59 1.83; N -1.70 1.86 -0.71; H 0.46 -2.29 -1.63; H -0.04 0.28 -2.87; Si -0.37 2.88 -0.36; N -2.65 0.20 1.29; Si 2.41 -1.68 -0.45; Si 1.11 -1.78 2.15; H -1.98 -0.19 -2.26; Si -1.64 -0.33 2.65; N 0.80 2.75 -1.59; Si 1.11 -0.57 -3.05; N -0.51 0.86 3.19; Si 1.81 2.30 1.65; Si -2.77 1.81 0.73; Si -2.18 1.27 -2.29; Si -1.51 -2.88 1.05; N -2.64 -2.24 -0.20; H 2.84 0.31 2.10"}, "cell 4": {"from_its_crystal_eV": 2.43, "charge_correction_in_that_eV": 0.91, "film's_bonds_changed": "none", "neighbours_Å": "N 2.21, N 2.25, N 2.39, N 2.71", "guest's_Bader_charge_e": 1.22, "cell's_moment_μB": 0, "lowest_empty_level": {"over_the_film's_valence_edge_eV": 2.35, "share_on_the_guest": 0.42}, "atoms_within_3.6_Å_of_the_guest_xyz": "N -1.39 -1.23 -1.20; N 1.70 1.08 0.99; N 0.69 1.92 -1.24; H -1.44 -0.59 -2.01; N -1.62 2.18 0.15; N -0.71 -2.68 0.91; H 1.00 1.88 -2.21; H -1.48 2.56 1.08; Si 2.12 2.32 -0.34; Si -0.66 2.90 -1.10; N -3.19 -0.05 0.52; N 0.69 -2.93 -1.41; Si 0.84 -3.25 0.27; Si -3.08 -1.23 -0.66; Si 1.28 1.88 2.56; Si 3.30 0.31 0.91; N 2.29 -2.46 0.77; N 0.82 -1.60 2.98; Si -0.93 -2.81 -1.92; N 3.45 -0.48 -0.64; Si -3.19 1.54 -0.13; Si -0.69 -2.39 2.59"}}}}, "doubts": ["Some of these results are doubtful; see the notes after them."], "notes_on_the_results": {"doubts": ["No lower charge than the stablest was tried.", "At charge 0 in cell 2, the film ends 0.09 eV lower in r²SCAN once the guest is taken out again, and that gain isn't counted.", "At charge +1 in cell 4, the guest binds to or undoes a flaw of the cell's own (N with 2 bonds), which may hold some of the charge, and may be rarer in a real film."]}, "run_times": ["the guest's starting places, by geometry alone, 4 runs: 14 to 33 s each on 4 vCPUs (AMD EPYC, Intel Xeon).", "relaxations with a learned potential, and not DFT, 24 runs (133 atoms): 5 to 36 s each on one shared H100.", "relaxations at each charge, in r²SCAN at the searches' cutoff, in our DFT code, 4 runs (133 atoms): 843 to 1,345 s each on 8 vCPUs (AMD EPYC 9755).", "relaxations at each charge, in r²SCAN at the searches' cutoff, in our DFT code, 5 runs (133 atoms): 48 to 589 s each on 4 vCPUs (AMD EPYC 9755, Intel Xeon).", "single points in r²SCAN, then r²SCAN+rVV10, then PBEsol, with the search for lower states, in our DFT code, 16 runs (132 to 133 atoms): 40 to 426 s each on 8 vCPUs (AMD EPYC, AMD EPYC 9755, Intel Xeon).", "single points in HSE06, then DD-PBE0, with the search for lower states, in our DFT code, 4 runs (132 atoms): 13 to 18 s each on one H200.", "relaxations of the film with the guest taken out, in r²SCAN at the searches' cutoff, in our DFT code, 5 runs (132 atoms): 176 to 836 s each on 4 vCPUs (AMD EPYC 9755, Intel Xeon).", "single points in HSE06, then DD-PBE0, with the search for lower states, in our DFT code, 6 runs (133 atoms): 95 to 381 s each on 16 vCPUs (AMD EPYC, Intel Xeon).", "single points in r²SCAN, with the search for lower states, in our DFT code, 3 runs (132 atoms): 36 to 110 s each on 8 vCPUs (AMD EPYC 9755, Intel Xeon).", "single points in HSE06, then DD-PBE0, with the search for lower states, in our DFT code, 6 runs (133 atoms): 14 to 37 s each on one H100.", "the free atom in r²SCAN, in our DFT code (1 atoms): 21 s on 8 vCPUs (AMD EPYC).", "the free atom in r²SCAN+rVV10, in our DFT code (1 atoms): 33 s on 8 vCPUs (AMD EPYC).", "the free atom in PBEsol, in our DFT code (1 atoms): 8 s on 8 vCPUs (AMD EPYC).", "the free atom in HSE06, in our DFT code (1 atoms): 29 s on 8 vCPUs (AMD EPYC).", "the free atom in DD-PBE0, in our DFT code (1 atoms): 46 s on 8 vCPUs (Intel Xeon).", "the guest's own crystal, relaxed in r²SCAN, in our DFT code (2 atoms): 21 s on 8 vCPUs (AMD EPYC).", "the guest's own crystal, relaxed in r²SCAN+rVV10, in our DFT code (2 atoms): 26 s on 8 vCPUs (AMD EPYC).", "the guest's own crystal, relaxed in PBEsol, in our DFT code (2 atoms): 16 s on 8 vCPUs (AMD EPYC)."]}